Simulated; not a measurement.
{"formula": "Ag5SbO4", "space_group": "C2/m", "property": "orbital make-up of the electronic states", "method": {"name": "r²SCAN, with Löwdin's projections of the states", "program": "our DFT code", "known_error": "In our tests on 61 crystals, our DFT code and VASP agreed within 0.05 eV on a centre and 1 point on a share nine times in ten, but another choice of orbitals often changes a share by 10 to 60% of itself, and typically moves a centre by 0.1 eV, or by 0.3 for an early metal's d and 0.7 for a metal's p."}, "notes": ["Our DFT code projects the states on free atoms' orbitals, made orthogonal by Löwdin's method, and our own script averages over energy, so counts and shares are approximate.", "A shell's centre is the mean energy of the middle 80% of its filled states, over all its element's atoms, and its marks are the means around their 10% and 90% points. Its count includes its share of the bonds, so a formally empty shell has one too.", "What a shell has below the lowest energy that is counted, as in the 2s bands of N, O and F, is left out, so its count can be short.", "Energies are from the Fermi level, and states are counted down to −12 eV, or −17 for Sb 5s. A shell may have gaps between its marks, so its centre is a mean and needn't be a level. Weight in a distant band can pull a mark far out, and the centre too.", "Densities of states are of both spins, and are converged to about 5%, except beside narrow peaks and in dips. Those at the Fermi level are averaged over about 0.1 eV, so beside a steep edge they take in its tail.", "These states are calculated without spin–orbit coupling, which would split Sb 5p."], "caution": "Some of these results are doubtful; see the notes after them.", "structure": {"cell": {"a": 13.244, "b": 3.09, "c": 7.082, "beta": 101.91}, "sites": [["Ag", "2a", 0, 0, 0], ["Ag", "4i", 0.3171, 0, 0.7185], ["Ag", "4i", 0.3239, 0, 0.1195], ["Sb", "2c", 0, 0, 0.5], ["O", "4i", 0.1475, 0, 0.5192], ["O", "4i", 0.4878, 0, 0.3052]], "relaxed_in": "r²SCAN", "starting_structure": "a calculated one from the Alexandria database"}, "values": {"filled_shells": {"Ag 4d": {"electrons_per_atom": 9.9, "centre_eV": -3.7, "lower_mark_eV": -5.2, "upper_mark_eV": -2.2}, "Sb 5s": {"electrons_per_atom": 0.7, "centre_eV": -9.36, "lower_mark_eV": -10.1, "upper_mark_eV": -6.1}, "Sb 5p": {"electrons_per_atom": 1.1, "centre_eV": -6.07, "lower_mark_eV": -7.5, "upper_mark_eV": -2.7}, "O 2p": {"electrons_per_atom": 5.1, "centre_eV": -3.92, "lower_mark_eV": -7.2, "upper_mark_eV": -1.2}}, "states_at_the_fermi_level_per_eV_per_atom": 0.12, "mean_states_per_eV_per_atom_in_ranges_from_the_fermi_level": {"−1.5 to 0 eV": 0.38, "−0.3 to 0 eV": 0.13, "0 to 0.3 eV": 0.12, "0 to 1.5 eV": 0.1}, "shares_at_the_fermi_level_percent": {"O 2p": 26, "Ag 4d": 15, "Sb 5p": 1, "the rest": 58}, "states_at_the_fermi_level_per_eV_per_atom_of_its_element": {"Ag 4d": 0.037, "Sb 5s": 0.003, "Sb 5p": 0.012, "O 2p": 0.078}}, "ground_state": {"method": "r²SCAN", "program": "our DFT code", "energy_above_hull_meV_per_atom": 77, "magnetic_order": "none"}, "notes_on_the_results": {"notes": ["Within 1.5 eV of the Fermi level the density of states, per eV and atom and averaged over about 0.1 eV, is highest (0.88) at −1.10 eV. Within 1.5 eV of the Fermi level it is lowest (0.098) at +0.60 eV.", "The rest of the states lies in shells that aren't named, such as most elements' outer s, or in no orbital, as between the atoms. At the Fermi level it is so large that the named shells are a poor description. Most metals' empty p shells aren't projected on, so their neighbours' counts and shares take in part of that weight."]}, "run_times": {"this_property": ["Our DFT code, r²SCAN single point with density of states (10 atoms, 720 k-points, 4,840-point k-mesh for the density of states): 62 s on 16 vCPUs (AMD EPYC)."]}}